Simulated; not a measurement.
{"formula": "CuNi4InSe8", "space_group": "F-43m", "property": "electric field gradients and quadrupole couplings", "method": {"name": "r²SCAN", "program": "our DFT code", "known_error": "In our tests on 74 crystals, none a known magnet or with a U, 83 quadrupole couplings lay typically 10% from the measured ones, but small ones can be far off, and in four salts with nearly degenerate d orbitals Fe's Mössbauer splittings were mostly 1.6 to 3 times too large."}, "notes": ["The gradients are for atoms at rest. Vzz is the tensor's principal value of largest size. A coupling is the size of eQVzz/h, for the isotope's tabulated quadrupole moment Q (Stone, IAEA, INDC(NDS)-0833, 2021). A site's number counts its element's sites in the structure's order.", "Spin–orbit coupling is left out, which can move the gradients at and beside In. In our tests it moved some heavy elements' by next to nothing, and Bi's in Bi₂Se₃ by over half.", "The gradient at Ni is less sure than the known error says. In our repeats of gradients over 0.3 × 10²¹ V/m² that passed our other checks, our DFT code's and VASP's sizes differed by over a quarter at 17 of 48 sites of Ni and 12 of 44 of Ir, against 4% of all others.", "The gradients are those of the magnetic state, whose order, uneven filling of the orbitals or slight distortion can give a site a gradient or an asymmetry that the structure's symmetry forbids. Where it makes a site's atoms differ, the largest is given. An NQR line leaves out the hyperfine field of that order, which would split it.", "The remaining notes are on the crystal's structure and ground state.", "Without a U, r²SCAN can turn an insulating sulfide or selenide with moments into a metal, as r²SCAN did GaV₄S₈ in our tests, though most such metals had no gap in HSE06 either.", "r²SCAN can give a metal moments that are too large, or that the real one lacks, and can choose the wrong order."], "caution": "Some of these results are doubtful; see the notes after them.", "values": {"sites": {"Cu": {"Vzz_1e21_V_per_m2": 0.0}, "Ni": {"Vzz_1e21_V_per_m2": -1.22, "asymmetry": 0.0, "Vzz_axis": "along ⟨111⟩", "isotope": "61Ni", "quadrupole_coupling_size_MHz": 4.77, "highest_NQR_line_MHz": 2.38}, "In": {"Vzz_1e21_V_per_m2": 0.0}, "Se1": {"Vzz_1e21_V_per_m2": 7.47, "asymmetry": 0.0}, "Se2": {"Vzz_1e21_V_per_m2": 2.19, "asymmetry": 0.0}}}, "structure": {"cell": {"a": 10.366}, "sites": [["Cu", "4a", 0, 0, 0], ["Ni", "16e", 0.6278, 0.6278, 0.6278], ["In", "4c", 0.25, 0.25, 0.25], ["Se", "16e", 0.3918, 0.3918, 0.3918], ["Se", "16e", 0.8644, 0.8644, 0.8644]], "relaxed_in": "r²SCAN", "starting_structure": "a calculated one from the Open Quantum Materials Database"}, "ground_state": {"method": "r²SCAN", "program": "our DFT code", "energy_above_hull_meV_per_atom": 51, "magnetic_order": "ferromagnetic"}, "notes_on_the_results": {"notes": ["Among the atoms of Ni, Vzz lies along 4 different directions.", "By Löwdin's projections, Ni's d orbitals hold 8.61 electrons, and dxy + dx²−y² − (dxz + dyz)/2 − dz² is −0.01, with z along the axis of Vzz. These counts move charge from anions to cations, so they compare only between sites with like neighbours, and to about 0.03 electron. A positive imbalance makes Vzz more positive, but uneven p orbitals, which aren't counted, often outweigh it.", "At Se1 and Se2, a coarser mesh of k-points may change the gradient by up to a quarter, or by 0.04 × 10²¹ V/m² where it is small.", "The remaining notes are on the crystal's structure and ground state.", "The Ni ions lie on a symmetry axis and, by a rough count from the net moment, may have their d level partly filled, and no run started from a Jahn–Teller distortion that alternates from ion to ion. So r²SCAN could have missed a gap that needs such a distortion, or an order of the orbitals or charges."]}, "run_times": {"this_property": ["Our DFT code, r²SCAN single point with electric field gradients (14 atoms, 9×9×9 k-mesh, spin-polarised): 93 s on 16 vCPUs (Intel Xeon).", "Our DFT code, r²SCAN single point with electric field gradients (14 atoms, 7×7×7 k-mesh, spin-polarised): 2.5 min on 4 vCPUs (Intel Xeon).", "Our DFT code, r²SCAN single point (14 atoms, 432 k-points, spin-polarised): 45 s on 16 vCPUs (AMD EPYC).", "Together these used 47 vCPU-minutes."]}}